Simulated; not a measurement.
{"title": "HBr splitting its H–Br bond, from starts over Ga and NH, on bare GaN(10-10) (after 1 HBr)", "sort": "an anion's further protonation", "process": "chemical etching, by neutral molecules or atoms in a vacuum, with no ions, light or solvent", "equation": "*NH + HBr(g) → Br (on 1 Ga) + *NH–H", "notation": "A star marks an atom that is bound to the rest of the solid, a dot a dangling bond, and (g) one molecule or atom in the gas. A cation is written with every halogen that touches it, shared ones included, and without its other anions, so that isn't its valence.", "surface": "bare GaN(10-10). The surface had already been through *Ga + *N + HBr(g) → *Ga–Br + *N–H. Each earlier step gave the lowest such product that a search found, whatever its barrier.", "molecules": ["HBr, hydrogen bromide"], "series": [{"series": "A molecule parts over two of the surface's atoms (the etchant: HBr; the proton's relay: none; the earlier steps: 1 × HBr on one anion; the atoms to which its halves are drawn: a cation and NH)", "what_changes": "the surface and its site", "here": "bare GaN(10-10); Ga and NH"}, {"series": "A molecule parts over two of the surface's atoms (the etchant: HX; the proton's relay: none; the surface: bare GaN(10-10); the earlier steps: 1 × HX on one N; the atoms to which its halves are drawn: Ga and NH)", "what_changes": "the halogen X", "here": "Br"}], "method": {"slab": "The slab was cut from the bulk crystal, with 4 bilayers and a bare, relaxed back. The lowest 2 are held. For this record DFT relaxed all but the 48 held atoms of the slab's 98 (Ga₄₈N₄₈HBr), in a periodic cell of 10.85 by 10.35 Å at 118° (0.99 nm²) that is 25 Å high. The cell's sides and the held atoms' places were set beforehand, with our DFT code, another plane-wave PAW code.", "dft": "Plane-wave PAW DFT in VASP 6.6.1, with a cutoff of 500 eV, the Γ point alone, Gaussian smearing of 0.01 eV and a dipole correction. Each gas is one molecule in a box, at the same cutoff. The PAW datasets are VASP's Br_GW, Ga_d, H_GW and N_GW_new, whose projectors are applied in real space on slabs. Structures were converged on r²SCAN+rVV10's own forces, to 0.03 eV/Å unless a doubt says otherwise, by our optimiser, in which a learned potential only chooses the next point. Each energy is then a single point from a fresh start, with its total moment held at a whole number. Where a closed shell on a slab had orbitals that polarise easily, or a narrow gap, a start with opposed moments was tried too, and a triplet if that won, if the gap was narrow or, in r²SCAN+rVV10, if one atom had filled and empty levels close together. A molecule with a small gap was tried at other total moments. Other methods began from r²SCAN+rVV10's moments, and on a slab kept an open shell's total. The lowest state is given, and that search can miss a lower one. The values in HSE06-D3(BJ), rev-vdW-DF2 and RPBE are such single points on r²SCAN+rVV10's structures, and not those methods' own minima or saddles. RPBE has no dispersion term, so can put a state that dispersion binds, as it does a large adsorbed molecule, far too high. Short launches in RPBE start each run, seed its spins, and print the charges of r²SCAN+rVV10's orbitals, which they then hold still. Their energies and forces, of which VASP can warn, aren't used. HSE06's exact exchange is on VASP's coarser grid (PRECFOCK = Fast), which by an estimate puts about 1% of such cases off by 0.02 to 0.05 eV, or over 10% of a small value.", "search": "Paths were searched with the potential PET-MAD (PET-MAD-S 1.6, learned from r²SCAN without spin), with D3(BJ) added. From 6 choices of reacting atoms it relaxed 98 poses with the bonds half made, tried to climb from 7 of them to saddles, and drove the bonds from 26 other starts, and found 2 paths, repeats included. The choices were of these sorts: over two bonded atoms; over two atoms that aren't bonded. 3 of the lowest paths were then tried in DFT. The record gives one that runs downhill from the gas if there is one, and otherwise the lowest, preferring those without side reactions. Each saddle has a negative curvature in DFT, and was followed down on both sides. A lower path, or another reaction altogether, may exist. Any barrier between the gas and the path's start wasn't searched for in DFT. Beside those counts, a second search from 26 new starts, with another learned potential, offered DFT two further paths. DFT also relaxed an adsorbed form that an earlier search had met on this surface, for this step or another. That gave the adsorbed complex.", "zero_point_terms": "They are harmonic, from the vibrations of 10 atoms at and around the reacting bonds, with all the others held. DFT's are from central differences of 0.03 Å, which soften the turning of an X–H, so that a free H₂'s or HF's reads up to about 200i cm⁻¹. "}, "known_errors": ["This sort of step hasn't been checked against measurements. Where 17 saddles from the same search were set against experiments, mostly for small molecules on silicon and metals, r²SCAN+rVV10's energy from the gas was off by 0.38 eV on average (70% of their mean size), and too low in 16. These checks, and any counts of repeated searches, are from calculations in our DFT code, another code. The quickest 26 of 28 steps that were searched afresh in both codes had the same sort of outcome, though in one a search found only a part of the path. Their r²SCAN+rVV10 barriers and other energies differed by a mean 0.018 eV (under 2%), and by at most 0.05 eV but for two reaction energies (0.13 and 0.28 eV), whose searches probably found different products. The other 2 weren't compared.", "In a random 44 steps with a whole barrier, a harder search from another seed moved that by a mean 0.04 eV (3%), and lowered no highest saddle by over 0.05 eV, but in two it found only a barrier 0.3 or 0.5 eV (5 or 48%) higher. Of eight with a partial or stray path, it lowered one by 1.05 eV (75% of those barriers' mean). Of 11 with no barrier, it gave a saddle in one. ", "Energies are electronic ones, extrapolated to no smearing, with no zero-point, thermal or entropy terms and no spin–orbit coupling. They hold for this slab and coverage, and the slab's size wasn't varied for this case.", "A surface that earlier steps prepared may not be in its lowest form. "], "reacting_bonds": {"mechanism_searched": "The molecule's Br is drawn towards Ga, but may end elsewhere. Its H goes to NH.", "site_and_mechanism": "over two bonded atoms", "bonds_to_form": ["N91–H100"], "bonds_to_break": ["Br99–H100"], "pairs_that_the_search_drew_together": ["Ga74–Br99"], "bonds_free_to_break_or_stay": ["Ga74–N91"]}, "outcome": "One saddle was found on the path.", "values": [{"quantity": "barrier", "definition": "The energy of the saddle less that of the adsorbed complex. The path itself starts 0.29 eV above the latter, and no barrier between those two was calculated.", "eV": {"r²SCAN+rVV10": 0.72, "HSE06-D3(BJ)": 0.71, "rev-vdW-DF2": 0.76, "RPBE": 0.78}, "agreement": "The slab's 3 methods with dispersion span 0.05 eV, or 7% of r²SCAN+rVV10's value.", "zero_point_term_to_add_eV": {"r²SCAN+rVV10": -0.05}}, {"quantity": "saddle's energy from the gas", "definition": "The energy of the saddle less that of the reactants apart. It's negative where the saddle lies below the gas's level.", "eV": {"r²SCAN+rVV10": -0.1, "HSE06-D3(BJ)": -0.13, "rev-vdW-DF2": 0.0, "RPBE": 0.56}, "agreement": "The slab's 3 methods with dispersion span 0.13 eV. RPBE, without dispersion, has the opposite sign to r²SCAN+rVV10.", "zero_point_term_to_add_eV": {"r²SCAN+rVV10": -0.03}}, {"quantity": "reverse barrier", "definition": "The energy of the saddle less that of the path's end.", "eV": {"r²SCAN+rVV10": 1.64, "HSE06-D3(BJ)": 1.73, "rev-vdW-DF2": 1.55, "RPBE": 1.71}, "agreement": "The slab's 3 methods with dispersion span 0.18 eV, or 11% of r²SCAN+rVV10's value.", "zero_point_term_to_add_eV": {"r²SCAN+rVV10": -0.19}}, {"quantity": "adsorption energy", "definition": "The energy of the adsorbed complex less that of the reactants apart. It's negative where the gas binds, before it reacts. Only places near the reacting sites were searched.", "eV": {"r²SCAN+rVV10": -0.82, "HSE06-D3(BJ)": -0.84, "rev-vdW-DF2": -0.75, "RPBE": -0.22}, "agreement": "The slab's 3 methods with dispersion agree on the sign, and span 0.09 eV, or 11% of r²SCAN+rVV10's value. RPBE, without dispersion, has the same sign as r²SCAN+rVV10.", "zero_point_term_to_add_eV": {"r²SCAN+rVV10": 0.01}}, {"quantity": "reaction energy", "definition": "The energy of the path's end less that of the reactants apart. It's negative where the step releases energy. The product is the minimum in which this path ends, and may not be the lowest.", "eV": {"r²SCAN+rVV10": -1.75, "HSE06-D3(BJ)": -1.86, "rev-vdW-DF2": -1.55, "RPBE": -1.15}, "agreement": "The slab's 3 methods with dispersion agree on the sign, and span 0.31 eV, or 18% of r²SCAN+rVV10's value. RPBE, without dispersion, has the same sign as r²SCAN+rVV10.", "zero_point_term_to_add_eV": {"r²SCAN+rVV10": 0.16}}], "rate_constants": {"about": "log₁₀ of rates in s⁻¹ over one saddle at one site, by harmonic transition-state theory. Each takes its method's energies, and r²SCAN+rVV10's quantum vibrations of the atoms that the zero-point terms cover, with those under 50 cm⁻¹ raised to that. The spread is that of the methods with dispersion. It isn't the whole error, since tunnelling, other paths, anharmonic motion and the other atoms' entropy are left out. None is given where a barrier is too low for the theory, or from a molecule that the method binds by under 3kT. They haven't been checked against measurements, and aren't rates of growth or etching.", "tables": [{"of": "From the gas over the saddle. It's for a free site and an ideal gas at 1 Torr, and holds while adsorbed molecules mostly desorb again. None is given where they would mostly fill the site.", "rates": [{"celsius": 250, "log10_per_second": {"r²SCAN+rVV10": 3.9, "HSE06-D3(BJ)": 4.2, "rev-vdW-DF2": 2.9, "RPBE": -2.5}, "spread_in_decades": 1.3}, {"celsius": 600, "log10_per_second": {"r²SCAN+rVV10": 3.6, "HSE06-D3(BJ)": 3.8, "rev-vdW-DF2": 3.0, "RPBE": -0.3}, "spread_in_decades": 0.8}]}, {"of": "From the adsorbed complex over the saddle. The molecule can desorb instead, so this doesn't rank gases by how readily they react.", "rates": [{"celsius": 25, "log10_per_second": {"r²SCAN+rVV10": 1.4, "HSE06-D3(BJ)": 1.6, "rev-vdW-DF2": 0.8, "RPBE": 0.4}, "spread_in_decades": 0.8}, {"celsius": 250, "log10_per_second": {"r²SCAN+rVV10": 6.5, "HSE06-D3(BJ)": 6.6, "rev-vdW-DF2": 6.1, "RPBE": 5.9}, "spread_in_decades": 0.5}, {"celsius": 600, "log10_per_second": {"r²SCAN+rVV10": 9.2, "HSE06-D3(BJ)": 9.2, "rev-vdW-DF2": 9.0, "RPBE": null}, "spread_in_decades": 0.2}]}, {"of": "Backwards from the path's end over the saddle.", "rates": [{"celsius": 25, "log10_per_second": {"r²SCAN+rVV10": -11.9, "HSE06-D3(BJ)": -13.3, "rev-vdW-DF2": -10.4, "RPBE": -13.0}, "spread_in_decades": 2.9}, {"celsius": 250, "log10_per_second": {"r²SCAN+rVV10": -1.2, "HSE06-D3(BJ)": -2.0, "rev-vdW-DF2": -0.3, "RPBE": -1.8}, "spread_in_decades": 1.7}, {"celsius": 600, "log10_per_second": {"r²SCAN+rVV10": 4.6, "HSE06-D3(BJ)": 4.1, "rev-vdW-DF2": 5.1, "RPBE": 4.2}, "spread_in_decades": 1.0}]}]}, "notes": ["A separate search over sites and conformers found no product of this equation alone that lies more than 0.05 eV below this path's."], "states": {"about": "All of these are r²SCAN+rVV10's, unless a key names another method. An atom's number is its place in the cell, and a bonded neighbour is any atom within about 1.3 times the sum of the covalent radii, which at a saddle can be a mere contact. Energies count from the surface before the step, with any arriving gas far away. An imaginary wavenumber is from DFT's curvature along a direction that the optimiser's model gave, so its size is roughly a lower limit. Stiff vibrations are the harmonic ones above 1300 cm⁻¹, of the atoms around the reacting bonds alone. A slab's gap and edges are those of the whole thin slab at its k-points, surface states and underside included, so they aren't the material's own. Where a molecule has no bound empty level, its LUMO is a state of its box. The dipole is the whole cell's, and is positive where its positive end is on top. Bader's charges are from VASP's smooth valence density, in basins that critic2 found, and in tests lay up to 0.23 e from those of our DFT code (about 6% of Si's, and 10% of H's). ", "in_order": [{"state": "the surface before the step", "is": "a minimum", "lengths_Å": {"Ga74–N91": 1.94}, "stiff_vibrations_per_cm": [3428], "bonded_neighbours_Å": {"Ga74": "N96 1.87, N91 1.94, N80 1.94, N67 1.97", "N91": "H98 1.02, Ga76 1.94, Ga74 1.94, Ga85 1.96"}, "bader_charges_e": {"Ga74": 1.64, "N91": -1.52}, "gap_eV": {"r²SCAN+rVV10": 1.99, "HSE06-D3(BJ)": 2.89}, "band_edges_from_the_vacuum_eV": {"r²SCAN+rVV10": {"highest_filled": -6.33, "lowest_empty": -4.34}, "HSE06-D3(BJ)": {"highest_filled": -6.81, "lowest_empty": -3.92}}, "dipole_e_Å": -0.25}, {"state": "the arriving gas", "is": "a molecule of HBr", "lengths_Å": {"Br99–H100": 1.42}, "stiff_vibrations_per_cm": [2650], "bonded_neighbours_Å": {"Br99": "H100 1.42", "H100": "Br99 1.42"}, "bader_charges_e": {"Br99": -0.13, "H100": 0.13}, "homo_lumo_gap_eV": {"r²SCAN+rVV10": 6.77, "HSE06-D3(BJ)": 7.31}}, {"state": "the adsorbed complex", "is": "a minimum off the path, the lowest that was found with the gas whole, which may lie at another site", "energy_eV": -0.82, "lengths_Å": {"Br99–H100": 1.56, "Br99–Ga87": 2.57, "H100–Br97": 1.91}, "stiff_vibrations_per_cm": [1404, 3441], "bonded_neighbours_Å": {"Ga87": "N93 1.85, N83 1.94, N81 1.94, Br99 2.57", "Br97": "Ga85 2.41", "Br99": "H100 1.56, Ga87 2.57", "H100": "Br99 1.56"}, "bader_charges_e": {"Ga87": 1.55, "Br97": -0.48, "Br99": -0.31, "H100": 0.27, "sum over the atoms from the gas": -0.03}, "gap_eV": {"r²SCAN+rVV10": 2.0, "HSE06-D3(BJ)": 2.91}, "dipole_e_Å": 0.02, "other_bonds_since_the_reactants": "Ga87–Br99 formed"}, {"state": "the path's start", "is": "a minimum", "energy_eV": -0.54, "lengths_Å": {"N91–H100": 3.29, "Br99–H100": 1.43, "Ga74–Br99": 4.33, "Ga74–N91": 1.94}, "other_bonds_since_the_reactants": "Ga86–Br99 formed"}, {"state": "the saddle", "is": "a saddle", "energy_eV": -0.1, "lengths_Å": {"N91–H100": 1.57, "Br99–H100": 1.57, "Ga74–Br99": 3.84, "Ga74–N91": 1.97}, "angles_deg": {"Br99–H100–N91": 178, "Ga74–N91–H100": 94}, "imaginary_wavenumber_per_cm": 457, "stiff_vibrations_per_cm": [1536, 3239], "bonded_neighbours_Å": {"Ga74": "N96 1.87, N80 1.94, N67 1.97, N91 1.97", "N91": "H98 1.03, Ga76 1.97, Ga74 1.97, Ga85 2.09", "Br99": "H100 1.57, Ga86 2.54", "H100": "Br99 1.57"}, "bader_charges_e": {"Ga74": 1.64, "N91": -1.54, "Br99": -0.32, "H100": 0.3, "sum over the atoms from the gas": -0.02}, "gap_eV": {"r²SCAN+rVV10": 1.87, "HSE06-D3(BJ)": 2.77}, "dipole_e_Å": -0.17, "other_bonds_since_the_reactants": "Ga86–Br99 formed"}, {"state": "the path's end", "is": "a minimum", "energy_eV": -1.75, "lengths_Å": {"N91–H100": 1.03, "Br99–H100": 2.39, "Ga74–Br99": 4.15, "Ga74–N91": 1.94}, "stiff_vibrations_per_cm": [1569, 3264, 3456], "bonded_neighbours_Å": {"Ga74": "N96 1.87, N91 1.94, N80 1.95, N67 1.98", "N91": "H98 1.02, H100 1.03, Ga76 1.94, Ga74 1.94", "Br99": "Ga86 2.34", "H100": "N91 1.03"}, "bader_charges_e": {"Ga74": 1.64, "N91": -1.44, "Br99": -0.56, "H100": 0.47, "sum over the atoms from the gas": -0.09}, "gap_eV": {"r²SCAN+rVV10": 2.04, "HSE06-D3(BJ)": 2.95}, "dipole_e_Å": -0.4, "other_bonds_since_the_reactants": "Ga85–N92 and Ga86–Br99 formed, and Ga85–N91 parted"}]}, "structures": {"about": "Positions in Å of the reacting groups and the atoms that hold them, with the vacuum along +z. The minima and saddles are r²SCAN+rVV10's. The slab is periodic in its plane, so two bonded atoms may be printed a cell apart.", "the path's start": "N67 -4.63 8.54 12.40; Ga74 -4.98 9.06 14.27; Ga76 -2.10 10.62 14.26; N80 -5.86 10.78 14.23; Ga85 -2.31 7.57 15.19; Ga86 -4.85 12.25 14.92; N91 -3.23 9.28 15.08; N96 -6.02 7.78 15.16; H98 -3.36 9.53 16.06; Br99 -4.82 11.71 17.68; H100 -4.29 10.42 17.99", "the saddle": "N67 -4.62 8.55 12.42; Ga74 -4.99 9.06 14.29; Ga76 -2.09 10.64 14.30; N80 -5.85 10.80 14.23; Ga85 -2.25 7.47 15.13; Ga86 -4.86 12.28 15.00; N91 -3.25 9.31 15.19; N96 -6.03 7.77 15.17; H98 -3.12 9.08 16.18; Br99 -4.36 11.34 17.31; H100 -3.81 10.34 16.23", "the path's end": "N67 -4.63 8.56 12.44; Ga74 -5.01 9.13 14.29; Ga76 -2.14 10.69 14.29; N80 -5.86 10.89 14.26; Ga85 -1.80 6.65 15.36; Ga86 -4.90 12.35 15.20; N91 -3.37 9.53 15.25; N96 -6.02 7.80 15.14; H98 -2.93 8.72 15.67; Br99 -4.60 11.79 17.45; H100 -3.66 10.07 16.08"}, "run_times": ["search for the lowest product with the learned potential PET-MAD and D3(BJ), 2 runs (98 to 100 atoms): 195 to 205 s each on 16 vCPUs (AMD EPYC).", "r²SCAN+rVV10 relaxation in VASP, with the learned potential PET-MAD choosing the steps, 3 runs (96 to 98 atoms): 570 to 1,370 s each on 16 vCPUs (AMD EPYC).", "r²SCAN+rVV10 single point in VASP, after a rough start in RPBE, 11 runs (96 to 100 atoms): 276 to 613 s each on 32 vCPUs (AMD EPYC, Intel Xeon).", "r²SCAN+rVV10 relaxation of a molecule in VASP, with the learned potential PET-MAD choosing the steps (2 atoms): 61 s on 8 vCPUs (AMD EPYC).", "r²SCAN+rVV10 single point of a molecule in VASP, after a rough start in RPBE (2 atoms): 95 s on 8 vCPUs (AMD EPYC).", "relaxations with the learned potential PET-MAD and D3(BJ) (98 atoms): 110 s on 8 vCPUs (AMD EPYC).", "search for the step's paths with the learned potential PET-MAD and D3(BJ) (100 atoms): 5,127 s on 16 vCPUs (AMD EPYC).", "starts for a second search with the learned potential PET-MAD and D3(BJ) (100 atoms): 230 s on 8 vCPUs (AMD EPYC).", "searches for saddles and their ends with a learned potential, and not DFT (100 atoms): 85 s on one shared H100.", "single points on a second search's paths with the learned potential PET-MAD and D3(BJ) (100 atoms): 67 s on 4 vCPUs (AMD EPYC).", "r²SCAN+rVV10 relaxation in VASP, with the learned potential PET-MAD choosing the steps, 5 runs (98 to 100 atoms): 182 to 3,189 s each on 32 vCPUs (AMD EPYC, Intel Xeon).", "r²SCAN+rVV10 search for saddles and their ends in VASP, with the learned potential PET-MAD choosing the steps (100 atoms): 4,739 s on 32 vCPUs (Intel Xeon).", "rev-vdW-DF2 single point of a molecule in VASP, after a rough start in RPBE (2 atoms): 32 s on 8 vCPUs (AMD EPYC).", "RPBE single point of a molecule in VASP, after a rough start in RPBE (2 atoms): 15 s on 8 vCPUs (AMD EPYC).", "HSE06-D3(BJ) single point of a molecule in VASP, after a rough start in RPBE (2 atoms): 23 s on 8 vCPUs (AMD EPYC).", "rev-vdW-DF2 single point in VASP, after a rough start in RPBE, 4 runs (98 to 100 atoms): 195 to 411 s each on 16 vCPUs (AMD EPYC).", "RPBE single point in VASP, after a rough start in RPBE, 4 runs (98 to 100 atoms): 165 to 303 s each on 16 vCPUs (AMD EPYC).", "HSE06-D3(BJ) single point in VASP, after a rough start in RPBE, 4 runs (98 to 100 atoms): 546 to 737 s each on 32 vCPUs (AMD EPYC).", "r²SCAN+rVV10 force constants by finite differences in VASP, 4 runs (98 to 100 atoms): 4,179 to 6,980 s each on 32 vCPUs (AMD EPYC, Intel Xeon).", "r²SCAN+rVV10 force constants by finite differences in VASP (2 atoms): 238 s on 8 vCPUs (AMD EPYC)."]}